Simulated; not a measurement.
{"formula": "Ba6AuIn", "space_group": "R-3", "property": "magnetic ground state among collinear orders", "method": {"name": "r²SCAN", "program": "dft", "known_error": "On metals with no moment on V to Ni or in an f shell in our tests, it told rightly whether a magnet has a net moment or is an antiferromagnet in 4 of 7, gave moments to 7 of 18 that have no magnetic order, and made weak magnets' moments several times too large. Its competing phases and elements may have used any of our builds. Put on one zero, their energies agreed within 0.13 meV per atom in nine of ten, but about one magnetic run in fifty ended in another state."}, "notes": ["The moments are spins alone, and a site's is that within a sphere whose radius is about 0.4 of its atom's shortest bond.", "The values with spin–orbit coupling rest on a further run, with no atom moved and the spins started along c. All the others leave it out."], "caution": "Some of these results are doubtful; see the notes after them.", "structure": {"cell": {"a": 8.326, "c": 23.15}, "sites": [["Ba", "18f", 0.0058, 0.3526, 0.584], ["Au", "3a", 0, 0, 0], ["In", "3b", 0, 0, 0.5]], "relaxed_in": "r²SCAN", "starting_structure": "a calculated one from the Alexandria database"}, "values": {"magnetic_order": "antiferromagnetic", "kind_of_order_is_decided_in_this_method": true, "net_moment_μB_per_formula_unit": 0.0, "site_moments_μB": {"Ba": [0.03, -0.03], "In": [0.35, -0.35]}, "with_spin_orbit": {"sizes_of_spin_moments_μB": {"In": 0.34}}, "without_it_on_the_same_k_points": {"sizes_of_spin_moments_μB": {"In": 0.35}}}, "ground_state": {"method": "r²SCAN", "program": "dft", "energy_above_hull_meV_per_atom": 89}, "notes_on_the_results": {"notes": ["By their coarse meshes of k-points, the list's energies can be several meV off.", "Spins are parallel out to 8.33 Å, and opposed in all of the In–In pairs at 9.09 Å and in all at 12.33 Å. The spins form alternating (001) layers, 7.7 Å apart. Only some starts reach its moments, and DFT often gives such a metal moments that the real one lacks, so this one's may not be real.", "This is the lowest state found from five collinear starts. The list's distances and energies, per In, are from rougher runs with fewer k-points, on the structure relaxed from parallel spins. With the two compared states relaxed and with the full k-points, this state lies 80 meV per In below parallel spins."]}}